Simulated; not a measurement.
{"formula": "CrAs", "space_group": "Pnma", "property": "relaxed structure and ground state", "method": {"name": "LDA", "program": "dft", "in_general": "The crystal is relaxed with density functional theory in a plane-wave PAW code, using LDA, the local density approximation, with spin. DFT starts from a learned potential's guess (PET-MAD or PET-OMat) where that lies near the starting structure, and from the starting structure too where the guess goes far. A few collinear magnetic orders are tried wherever a moment survives, and the relaxation keeps the starting symmetry unless such an order lowers it. All this is at 0 K, for perfectly ordered crystals, without zero-point energy, spin–orbit coupling, a Hubbard U or long-range dispersion forces.", "caveats": ["Its PAW files were made for PBE, and in tests two programs' LDA formation energies typically differed by 0.01 eV per atom, and by 0.02 in oxides."]}, "structure": {"cell": {"a": 5.562, "b": 3.174, "c": 6.009}, "sites": [["Cr", "4c", 0.0093, 0.25, 0.1867], ["As", "4c", 0.1911, 0.25, 0.5706]], "relaxed_in": "LDA", "starting_structure": "a measured one from the Crystallography Open Database", "before_relaxation": {"space_group": "Pnma", "cell": {"a": 5.741, "b": 3.486, "c": 6.222}, "sites": [["Cr", "4c", 0.01, 0.25, 0.19], ["As", "4c", 0.2, 0.25, 0.58]]}}, "values": {"volume_Å3_per_atom": 13.26, "density_g_per_cm3": 7.95, "formation_energy_eV_per_atom": -0.211, "band_gap_eV": 0.0, "magnetic_order": "antiferromagnetic", "net_spin_moment_μB_per_formula_unit": 0.0, "largest_atomic_spin_moment_μB": 0.35}, "measured": ["Measured at an unlisted temperature: a = 5.741 Å, b = 3.486 Å and c = 6.222 Å (Wyckoff, Crystal Structures, volume 1, 1963; COD 9008929). The relaxed volume is 14.8% smaller. In the measured cell, the relaxed fractional coordinates put every atom within 0.08 Å of its measured place."], "notes_on_the_results": {"notes": ["Relaxed CrAs: space group Pnma, 8 atoms in the primitive cell, 13.26 Å³ per atom, 7.95 g/cm³", "Neighbours: Cr has 6 As at 2.35 to 2.52 Å and 4 Cr (2 at 2.75 and 2 at 2.88 Å) [CrAs₆ octahedron, angles 69 to 109°]. As has 6 Cr at 2.35 to 2.52 Å and 2 As at 2.78 Å.", "Formation energy: −0.211 eV per atom, from bcc Cr (space group Im-3m) and grey As (space group R-3m).", "Magnetism: undecided, since the lowest states are too close to rank with confidence. The results here are for one of them, which is antiferromagnetic, with no net moment. Spins are opposed in half of the Cr–Cr pairs at 2.75 Å and in none at 2.88 Å. The spins form alternating (011) layers, 2.8 Å apart. The moments within atomic spheres, whose radii are about 0.4 of each atom's shortest bond and so grow with it, are Cr ±0.35 μB. DFT often gives a metal weak moments that the real one lacks, so these may not be real.", "This is the lowest state found from 24 collinear starts. On the structure relaxed from parallel spins, rougher runs with fewer k-points give the states these energies in meV per Cr, by the share of Cr–Cr pairs that are opposed: this order (half at 2.75 Å), −0.8; no moments, 0. With the full k-points, and relaxed only where that promised a gain, this state lies 0.8 meV per Cr below the state without moments. Relaxing this order promised next to no gain, so its structure is the one to which the parallel start relaxed.", "Band gap (LDA): none, so it is a metal. The density of states at the Fermi level, averaged over about 0.1 eV, is 0.88 per eV per atom."]}, "run_times": {"this_calculation": ["LDA single point, 20 runs: from 5 s (8 atoms, 90 k-points, spin-polarised) to 32 s (8 atoms, 792 k-points) on 4 vCPUs, summing to 5.1 min.", "LDA single point, 10 runs (16 atoms, spin-polarised): from 5 s to 21 s (both of those: 180 k-points, light settings) on 16 vCPUs, summing to 1.8 min.", "LDA relaxation, 8 runs (8 atoms, 320 k-points, spin-polarised): from 9 s (8 steps) to 30 s (10 steps) on 16 vCPUs, summing to 2.3 min.", "LDA relaxation, 2 runs (8 atoms, 360 k-points): 12 s (3 steps) and 33 s (2 steps) on 4 vCPUs.", "LDA single point (8 atoms, 270 k-points, spin-polarised, light settings): 46 s on 4 vCPUs (AMD EPYC).", "LDA single point, 2 runs (8 atoms, spin-polarised, light settings): 55 s (270 k-points) and 89 s (240 k-points) on 16 vCPUs (Intel Xeon).", "LDA single point with band energies (16 atoms, 420 k-points, bands at 298 k-points, spin-polarised): 34 s on 16 vCPUs (AMD EPYC).", "Together these used 2.3 vCPU-hours."]}}